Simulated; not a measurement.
{"material": "amorphous Hf₀.₉In₀.₁O₁.₉₅ on Si", "family": "amorphous insulators on silicon, germanium and other cubic channels", "design": {"channel": "Si", "host": "Hf", "guest": "In", "share": 0.1, "nitrogen": 0}, "what": "one periodic stack of amorphous Hf₀.₉In₀.₁O₁.₉₅ and Si(001), with two interfaces", "formula": "Hf34In4O90Si88", "method": "A stack is periodic, with two abrupt interfaces on Si(001), and has no native oxide, interlayer, hydrogen or fixed charge. The insulator has just enough extra anions to take the electrons of the faces' cut bonds. The insulator was melted and quenched between the faces by the learned potential PET-MAD, with every mass set to 25 u, under restraints that keep the channel whole, its back bonds free of anions, the anions apart and the film unpolarised. Then r²SCAN relaxed it for up to about eight steps at one k-point, with the channel's inner planes held, and lined up the two sides by the potentials at their atoms. The insulator's edges are medians over 6 cells of the glass alone, which PET-MAD quenched and r²SCAN relaxed. They are from PBE0 with 1/ε∞ of exact exchange, in one snapshot of PET-MAD's zero-point and 300 K vibrations. The channel's edges are HSE06's at r²SCAN's lattice, with the valence edge raised as spin–orbit coupling raises r²SCAN's. The code is our DFT code, but for the channel's lattice and spin–orbit shift and the glass's ε∞, which are VASP's.", "check_against_measurements": {"summary": "This method failed its check, against internal photoemission from one group on 12 channels and photoemission from seven groups on silicon. Between channels, a change in the insulator's conduction edge over the channel's valence edge was 0.68 eV off (root mean square), where 0.5 was allowed and predicting no change gives 0.70. A change of insulator was 0.69 eV off for electrons, against 0.64, and 0.87 for holes, against 0.92. Without silica, both were about twice as far off as predicting no change. Against internal photoemission, the conduction edges of insulators other than silica lay 0.5 eV too low on silicon, on average, and 0.5 eV too high on germanium. Barriers for holes were 0.7 eV too high on average, and Al₂O₃'s and HfO₂'s on silicon 0.9 to 2.3 eV too high. Nine of the alloy channels weren't compared, SiGe among them. The channel's gap, which the barrier for electrons subtracts, is unchecked, as are the density, the permittivity and the bonds.", "properties": {}}, "caveats": ["The potential feels no long-range field, and it sets where the ions near the interface end up, and so the interface's dipole. Melting eight pairs again in r²SCAN moved their mean barriers by up to 0.7 eV, and the standard errors leave that out.", "A stack has a gap if r²SCAN gives it over 0.3 eV at its one k-point. The others are averaged in, and the mean is unsound if they are the majority.", "By our own rule, a cell is partly crystallised if its cations' strongest Bragg peak is over half a perfect crystal's. Glassy ones have 0.15 to 0.4 of it, and some lie between.", "The hybrid's gaps of these glasses can miss those of real films by about 2 eV either way. Silica's is 9.9 eV against a measured 8.9 (Afanas'ev and Stesmans, 2000)."], "against_photoemission": "This very pair wasn't compared. In the check's HfO₂ on Si, the insulator's conduction edge over the channel's valence edge is 0.65 eV below the median of 3 series of measurements (whose values span 0.1 eV), and the barrier for holes is 1.12 eV above the median of 6 series of measurements (whose values span 0.6 eV). In the check's Hf₀.₉Si₀.₁O₂ on Si, the insulator's conduction edge over the channel's valence edge is 0.25 eV below one group's measured value, and the barrier for holes is 0.63 eV above one group's measured value. This design may miss by another amount.", "this_stack": {"electron_barrier_ev": 0.89, "hole_barrier_ev": 3.695, "r2scan_gap_at_one_k_point_ev": 0.886}, "mean_of_all_stacks": {"electron_barrier_ev": 1.417, "hole_barrier_ev": 3.167, "percent_with_a_gap": 50.0}, "partly_crystallised": false, "strongest_bragg_peak_of_the_cations": 0.349, "mean_atom_of_the_channel_faces": {"bonds_to_insulator_anions": 2.062, "bonds_to_insulator_cations": 0.0, "bonds_along_the_face": 0.0, "share_with_under_four_bonds": 0.0}, "largest_force_left_ev_angstrom": 0.05, "quench_ps": 13.8, "structure_from_learned_potential": {"lattice_angstrom": [[10.88, 0.0, 0.0], [0.0, 10.88, 0.0], [0.0, 0.0, 30.206]], "sites_fractional": [["Si", 0.9848, 0.9822, 0.4508], ["Si", 0.269, 0.2735, 0.4553], ["Si", 0.0174, 0.5136, 0.4453], ["Si", 0.2116, 0.7278, 0.4469], ["Si", 0.5193, 0.0154, 0.4524], ["Si", 0.7281, 0.2244, 0.4592], ["Si", 0.4798, 0.4799, 0.4487], ["Si", 0.776, 0.7739, 0.4505], ["Si", 0.13, 0.3719, 0.4044], ["Si", 0.3731, 0.1243, 0.4093], ["Si", 0.1173, 0.8749, 0.4021], ["Si", 0.3715, 0.6268, 0.4061], ["Si", 0.6285, 0.3693, 0.4086], ["Si", 0.8728, 0.1278, 0.409], ["Si", 0.6275, 0.8767, 0.4063], ["Si", 0.8736, 0.6263, 0.4042], ["Si", 0.9986, 0.2483, 0.3618], ["Si", 0.2508, 0.0011, 0.3615], ["Si", 0.9961, 0.7487, 0.3581], ["Si", 0.2519, 0.4997, 0.3596], ["Si", 0.4991, 0.2487, 0.3621], ["Si", 0.7517, 0.0027, 0.3611], ["Si", 0.5003, 0.751, 0.3617], ["Si", 0.7476, 0.4974, 0.3616], ["Si", 0.125, 0.125, 0.3152], ["Si", 0.375, 0.375, 0.3152], ["Si", 0.125, 0.625, 0.3152], ["Si", 0.375, 0.875, 0.3152], ["Si", 0.625, 0.125, 0.3152], ["Si", 0.875, 0.375, 0.3152], ["Si", 0.625, 0.625, 0.3152], ["Si", 0.875, 0.875, 0.3152], ["Si", 0.0, 0.0, 0.2701], ["Si", 0.25, 0.25, 0.2701], ["Si", 0.0, 0.5, 0.2701], ["Si", 0.25, 0.75, 0.2701], ["Si", 0.5, 0.0, 0.2701], ["Si", 0.75, 0.25, 0.2701], ["Si", 0.5, 0.5, 0.2701], ["Si", 0.75, 0.75, 0.2701], ["Si", 0.125, 0.375, 0.2251], ["Si", 0.375, 0.125, 0.2251], ["Si", 0.125, 0.875, 0.2251], ["Si", 0.375, 0.625, 0.2251], ["Si", 0.625, 0.375, 0.2251], ["Si", 0.875, 0.125, 0.2251], ["Si", 0.625, 0.875, 0.2251], ["Si", 0.875, 0.625, 0.2251], ["Si", 0.0, 0.25, 0.1801], ["Si", 0.25, 0.0, 0.1801], ["Si", 0.0, 0.75, 0.1801], ["Si", 0.25, 0.5, 0.1801], ["Si", 0.5, 0.25, 0.1801], ["Si", 0.75, 0.0, 0.1801], ["Si", 0.5, 0.75, 0.1801], ["Si", 0.75, 0.5, 0.1801], ["Si", 0.125, 0.125, 0.1351], ["Si", 0.375, 0.375, 0.1351], ["Si", 0.125, 0.625, 0.1351], ["Si", 0.375, 0.875, 0.1351], ["Si", 0.625, 0.125, 0.1351], ["Si", 0.875, 0.375, 0.1351], ["Si", 0.625, 0.625, 0.1351], ["Si", 0.875, 0.875, 0.1351], ["Si", 0.995, 0.0068, 0.0935], ["Si", 0.2591, 0.2444, 0.0888], ["Si", 0.0044, 0.4989, 0.0908], ["Si", 0.2512, 0.75, 0.089], ["Si", 0.5006, 0.0001, 0.0863], ["Si", 0.7457, 0.256, 0.0881], ["Si", 0.4959, 0.5037, 0.0892], ["Si", 0.7467, 0.7494, 0.0876], ["Si", 0.1385, 0.3802, 0.0473], ["Si", 0.3804, 0.1231, 0.0372], ["Si", 0.1227, 0.8869, 0.0511], ["Si", 0.3762, 0.6286, 0.0413], ["Si", 0.6124, 0.3764, 0.042], ["Si", 0.8792, 0.1323, 0.0466], ["Si", 0.6264, 0.8791, 0.0393], ["Si", 0.8894, 0.628, 0.045], ["Si", 0.0317, 0.2377, 0.0065], ["Si", 0.221, 0.0145, 0.0012], ["Si", 0.9858, 0.7835, 0.0065], ["Si", 0.2709, 0.4825, 0.9972], ["Si", 0.4794, 0.2739, 0.9908], ["Si", 0.7813, 0.9913, 0.0002], ["Si", 0.5162, 0.735, 0.9944], ["Si", 0.7021, 0.5053, 0.9898], ["O", 0.9844, 0.5627, 0.8878], ["O", 0.7501, 0.3401, 0.768], ["O", 0.4335, 0.3431, 0.8614], ["O", 0.6212, 0.1197, 0.4669], ["O", 0.9461, 0.8037, 0.8635], ["O", 0.9157, 0.0535, 0.71], ["Hf", 0.3171, 0.2003, 0.8485], ["O", 0.2623, 0.2113, 0.78], ["O", 0.2222, 0.8359, 0.8768], ["Hf", 0.0119, 0.8894, 0.7196], ["Hf", 0.7449, 0.2672, 0.6444], ["O", 0.7008, 0.9711, 0.7735], ["Hf", 0.5437, 0.9675, 0.8121], ["O", 0.8826, 0.876, 0.4626], ["O", 0.2232, 0.5326, 0.9494], ["O", 0.3463, 0.645, 0.7423], ["Hf", 0.4884, 0.5611, 0.5571], ["O", 0.005, 0.0161, 0.9123], ["O", 0.9108, 0.3035, 0.6821], ["O", 0.6255, 0.6321, 0.982], ["Hf", 0.6241, 0.0963, 0.9106], ["O", 0.7276, 0.6885, 0.8909], ["O", 0.3649, 0.3702, 0.9799], ["Hf", 0.0628, 0.1201, 0.7828], ["O", 0.4384, 0.9515, 0.59], ["O", 0.1361, 0.6415, 0.6319], ["O", 0.6901, 0.1668, 0.7002], ["O", 0.6761, 0.2364, 0.8641], ["O", 0.4287, 0.3993, 0.7607], ["Hf", 0.3452, 0.055, 0.7377], ["O", 0.0463, 0.7343, 0.9611], ["O", 0.7322, 0.7244, 0.4982], ["O", 0.3758, 0.3776, 0.4622], ["O", 0.9851, 0.9315, 0.7831], ["O", 0.3168, 0.5749, 0.8407], ["Hf", 0.6956, 0.5615, 0.6407], ["O", 0.4785, 0.8275, 0.8558], ["O", 0.7872, 0.4471, 0.8614], ["O", 0.4831, 0.5239, 0.9173], ["O", 0.9517, 0.2834, 0.8785], ["O", 0.3854, 0.7039, 0.5601], ["Hf", 0.5519, 0.6871, 0.8902], ["O", 0.0441, 0.0373, 0.4954], ["Hf", 0.7312, 0.9938, 0.7106], ["Hf", 0.4597, 0.0609, 0.637], ["O", 0.5725, 0.4549, 0.6032], ["O", 0.8863, 0.1084, 0.8166], ["O", 0.4523, 0.0669, 0.8598], ["Hf", 0.0085, 0.1454, 0.6579], ["O", 0.3395, 0.2021, 0.6122], ["In", 0.8889, 0.3762, 0.5399], ["O", 0.574, 0.6704, 0.7618], ["Hf", 0.2583, 0.3266, 0.7247], ["O", 0.641, 0.6606, 0.5828], ["Hf", 0.9214, 0.4161, 0.7356], ["Hf", 0.2262, 0.6007, 0.6915], ["O", 0.8492, 0.6623, 0.6243], ["Hf", 0.0696, 0.8493, 0.9114], ["O", 0.1376, 0.2024, 0.7053], ["Hf", 0.8301, 0.28, 0.8247], ["O", 0.7513, 0.0648, 0.9547], ["O", 0.8797, 0.8904, 0.5685], ["Hf", 0.8537, 0.633, 0.8468], ["O", 0.5025, 0.0045, 0.9434], ["Hf", 0.4784, 0.7694, 0.7099], ["O", 0.1804, 0.9923, 0.7532], ["In", 0.1726, 0.7393, 0.8109], ["O", 0.065, 0.3973, 0.5773], ["Hf", 0.6031, 0.4001, 0.8859], ["Hf", 0.4451, 0.5564, 0.7916], ["Hf", 0.2138, 0.8469, 0.6422], ["O", 0.2702, 0.1041, 0.9058], ["Hf", 0.0901, 0.1739, 0.9086], ["O", 0.2276, 0.2437, 0.5067], ["O", 0.5744, 0.5472, 0.8409], ["O", 0.5312, 0.5303, 0.4958], ["O", 0.8167, 0.5374, 0.6986], ["O", 0.8453, 0.5373, 0.0019], ["O", 0.9551, 0.4276, 0.4815], ["O", 0.2376, 0.9217, 0.9589], ["O", 0.7265, 0.4365, 0.9416], ["O", 0.9893, 0.2986, 0.782], ["O", 0.1276, 0.1314, 0.9834], ["O", 0.4605, 0.9514, 0.4954], ["Hf", 0.3118, 0.4724, 0.8954], ["O", 0.7831, 0.7627, 0.8022], ["O", 0.3532, 0.4222, 0.5782], ["O", 0.5479, 0.2577, 0.9415], ["O", 0.9422, 0.6115, 0.5488], ["O", 0.1315, 0.1271, 0.842], ["O", 0.0692, 0.958, 0.6578], ["O", 0.881, 0.8824, 0.9891], ["O", 0.3224, 0.9748, 0.6753], ["O", 0.1923, 0.8943, 0.5784], ["O", 0.8222, 0.4195, 0.6066], ["O", 0.1363, 0.7637, 0.703], ["In", 0.5778, 0.2838, 0.7391], ["O", 0.568, 0.9415, 0.6818], ["Hf", 0.7556, 0.6699, 0.742], ["O", 0.0939, 0.1525, 0.5952], ["Hf", 0.842, 0.9266, 0.8263], ["O", 0.9977, 0.3009, 0.9583], ["O", 0.4036, 0.2123, 0.6982], ["O", 0.8374, 0.8197, 0.7127], ["O", 0.8512, 0.1367, 0.6224], ["O", 0.6861, 0.9782, 0.8605], ["Hf", 0.3668, 0.937, 0.9077], ["Hf", 0.9911, 0.5544, 0.6064], ["Hf", 0.35, 0.8667, 0.5387], ["O", 0.3543, 0.7266, 0.6625], ["O", 0.3214, 0.4407, 0.674], ["O", 0.7694, 0.263, 0.509], ["O", 0.6106, 0.3938, 0.6781], ["O", 0.4366, 0.8974, 0.7595], ["O", 0.6273, 0.6867, 0.6831], ["O", 0.5775, 0.2016, 0.6219], ["Hf", 0.4499, 0.3478, 0.6347], ["O", 0.2458, 0.8046, 0.4901], ["O", 0.2081, 0.324, 0.8851], ["In", 0.0299, 0.9939, 0.5607], ["O", 0.8761, 0.56, 0.7811], ["Hf", 0.2166, 0.2867, 0.5695], ["Hf", 0.8047, 0.7336, 0.559], ["Hf", 0.908, 0.4254, 0.9168], ["O", 0.4927, 0.1228, 0.7767], ["O", 0.1173, 0.467, 0.7227], ["O", 0.118, 0.6167, 0.4621], ["O", 0.463, 0.7691, 0.9442]]}, "structure_after_r2scan": {"lattice_angstrom": [[10.88, 0.0, 0.0], [0.0, 10.88, 0.0], [0.0, 0.0, 30.206]], "sites_fractional": [["Si", 0.9815, 0.9808, 0.45], ["Si", 0.2667, 0.2724, 0.4547], ["Si", 0.027, 0.5138, 0.4392], ["Si", 0.2119, 0.7281, 0.4449], ["Si", 0.5158, 0.0136, 0.4548], ["Si", 0.722, 0.2242, 0.4562], ["Si", 0.4771, 0.4774, 0.4499], ["Si", 0.7762, 0.7711, 0.4496], ["Si", 0.137, 0.3701, 0.401], ["Si", 0.3709, 0.1211, 0.4108], ["Si", 0.1162, 0.8754, 0.4018], ["Si", 0.3738, 0.6266, 0.407], ["Si", 0.624, 0.3701, 0.4083], ["Si", 0.8716, 0.1284, 0.4092], ["Si", 0.6248, 0.8755, 0.4081], ["Si", 0.8731, 0.6254, 0.4038], ["Si", 0.9983, 0.2479, 0.3611], ["Si", 0.2502, 0.0006, 0.3612], ["Si", 0.9957, 0.7485, 0.3578], ["Si", 0.2567, 0.5019, 0.3585], ["Si", 0.4962, 0.2467, 0.3622], ["Si", 0.75, 0.0014, 0.3616], ["Si", 0.5007, 0.7509, 0.3617], ["Si", 0.7466, 0.4965, 0.3612], ["Si", 0.125, 0.125, 0.3152], ["Si", 0.375, 0.375, 0.3152], ["Si", 0.125, 0.625, 0.3152], ["Si", 0.375, 0.875, 0.3152], ["Si", 0.625, 0.125, 0.3152], ["Si", 0.875, 0.375, 0.3152], ["Si", 0.625, 0.625, 0.3152], ["Si", 0.875, 0.875, 0.3152], ["Si", 0.0, 0.0, 0.2701], ["Si", 0.25, 0.25, 0.2701], ["Si", 0.0, 0.5, 0.2701], ["Si", 0.25, 0.75, 0.2701], ["Si", 0.5, 0.0, 0.2701], ["Si", 0.75, 0.25, 0.2701], ["Si", 0.5, 0.5, 0.2701], ["Si", 0.75, 0.75, 0.2701], ["Si", 0.125, 0.375, 0.2251], ["Si", 0.375, 0.125, 0.2251], ["Si", 0.125, 0.875, 0.2251], ["Si", 0.375, 0.625, 0.2251], ["Si", 0.625, 0.375, 0.2251], ["Si", 0.875, 0.125, 0.2251], ["Si", 0.625, 0.875, 0.2251], ["Si", 0.875, 0.625, 0.2251], ["Si", 0.0, 0.25, 0.1801], ["Si", 0.25, 0.0, 0.1801], ["Si", 0.0, 0.75, 0.1801], ["Si", 0.25, 0.5, 0.1801], ["Si", 0.5, 0.25, 0.1801], ["Si", 0.75, 0.0, 0.1801], ["Si", 0.5, 0.75, 0.1801], ["Si", 0.75, 0.5, 0.1801], ["Si", 0.125, 0.125, 0.1351], ["Si", 0.375, 0.375, 0.1351], ["Si", 0.125, 0.625, 0.1351], ["Si", 0.375, 0.875, 0.1351], ["Si", 0.625, 0.125, 0.1351], ["Si", 0.875, 0.375, 0.1351], ["Si", 0.625, 0.625, 0.1351], ["Si", 0.875, 0.875, 0.1351], ["Si", 0.9949, 0.0066, 0.0935], ["Si", 0.259, 0.2439, 0.089], ["Si", 0.0039, 0.4981, 0.0912], ["Si", 0.2506, 0.7502, 0.0895], ["Si", 0.5011, 0.9989, 0.0867], ["Si", 0.7464, 0.2544, 0.0887], ["Si", 0.495, 0.504, 0.0895], ["Si", 0.7467, 0.7471, 0.0875], ["Si", 0.1362, 0.3787, 0.0476], ["Si", 0.3803, 0.1208, 0.0374], ["Si", 0.1221, 0.8858, 0.0514], ["Si", 0.3727, 0.6278, 0.0413], ["Si", 0.6128, 0.375, 0.0436], ["Si", 0.8766, 0.1297, 0.0461], ["Si", 0.6254, 0.8764, 0.0396], ["Si", 0.889, 0.6254, 0.0453], ["Si", 0.0304, 0.2353, 0.0071], ["Si", 0.2195, 0.0132, 0.0015], ["Si", 0.9851, 0.7814, 0.0074], ["Si", 0.2695, 0.4795, 0.9978], ["Si", 0.4792, 0.2737, 0.9927], ["Si", 0.7802, 0.9865, 0.0002], ["Si", 0.5149, 0.7313, 0.9953], ["Si", 0.7009, 0.5025, 0.9913], ["O", 0.9811, 0.559, 0.889], ["O", 0.747, 0.3497, 0.7717], ["O", 0.4287, 0.3372, 0.8643], ["O", 0.6188, 0.1184, 0.4675], ["O", 0.9374, 0.7978, 0.8664], ["O", 0.9375, 0.0612, 0.722], ["Hf", 0.3134, 0.1959, 0.8488], ["O", 0.2526, 0.2076, 0.7802], ["O", 0.2152, 0.832, 0.877], ["Hf", 0.0267, 0.889, 0.7235], ["Hf", 0.7325, 0.2615, 0.6538], ["O", 0.6998, 0.968, 0.7724], ["Hf", 0.5448, 0.967, 0.8119], ["O", 0.88, 0.8746, 0.4627], ["O", 0.2202, 0.5257, 0.9496], ["O", 0.342, 0.6531, 0.7428], ["Hf", 0.4726, 0.5554, 0.5585], ["O", 0.0012, 0.0143, 0.9125], ["O", 0.9132, 0.3088, 0.6831], ["O", 0.6236, 0.6283, 0.9834], ["Hf", 0.6162, 0.093, 0.9119], ["O", 0.7207, 0.6809, 0.8934], ["O", 0.3648, 0.3684, 0.9811], ["Hf", 0.047, 0.1132, 0.7852], ["O", 0.3911, 0.9358, 0.602], ["O", 0.1091, 0.5681, 0.6389], ["O", 0.6871, 0.1707, 0.7123], ["O", 0.669, 0.2344, 0.8649], ["O", 0.4202, 0.4025, 0.7645], ["Hf", 0.3405, 0.0626, 0.7416], ["O", 0.0469, 0.7308, 0.9623], ["O", 0.733, 0.7156, 0.4969], ["O", 0.3723, 0.3764, 0.4638], ["O", 0.9867, 0.9215, 0.7889], ["O", 0.3132, 0.5786, 0.8415], ["Hf", 0.6805, 0.5588, 0.6438], ["O", 0.4743, 0.824, 0.8551], ["O", 0.7832, 0.4452, 0.8628], ["O", 0.4776, 0.5219, 0.9173], ["O", 0.9472, 0.282, 0.8795], ["O", 0.3786, 0.7038, 0.5587], ["Hf", 0.5458, 0.6849, 0.8902], ["O", 0.0394, 0.0336, 0.4956], ["Hf", 0.7459, 0.0009, 0.7073], ["Hf", 0.4576, 0.0581, 0.6421], ["O", 0.543, 0.4644, 0.6107], ["O", 0.8768, 0.1044, 0.8194], ["O", 0.4464, 0.0598, 0.861], ["Hf", 0.0079, 0.1426, 0.6619], ["O", 0.3292, 0.192, 0.6133], ["In", 0.8909, 0.384, 0.528], ["O", 0.5683, 0.6823, 0.763], ["Hf", 0.2485, 0.3344, 0.7287], ["O", 0.6289, 0.6522, 0.5828], ["Hf", 0.9135, 0.4199, 0.7393], ["Hf", 0.2174, 0.5982, 0.6896], ["O", 0.8374, 0.6496, 0.6248], ["Hf", 0.0641, 0.847, 0.9128], ["O", 0.1477, 0.2128, 0.6985], ["Hf", 0.8242, 0.2772, 0.8274], ["O", 0.7456, 0.0582, 0.9547], ["O", 0.8716, 0.8714, 0.5697], ["Hf", 0.8476, 0.6302, 0.8487], ["O", 0.4951, 0.001, 0.9445], ["Hf", 0.4684, 0.775, 0.7106], ["O", 0.1711, 0.9951, 0.7516], ["In", 0.1678, 0.7314, 0.8136], ["O", 0.0436, 0.3754, 0.5745], ["Hf", 0.5986, 0.3987, 0.8875], ["Hf", 0.4407, 0.5656, 0.7916], ["Hf", 0.229, 0.8654, 0.6409], ["O", 0.2679, 0.1044, 0.9064], ["Hf", 0.0872, 0.1712, 0.9088], ["O", 0.2224, 0.24, 0.5064], ["O", 0.5694, 0.5441, 0.8406], ["O", 0.5263, 0.5234, 0.4984], ["O", 0.8047, 0.5377, 0.7019], ["O", 0.8453, 0.5369, 0.0013], ["O", 0.9808, 0.41, 0.4728], ["O", 0.2329, 0.9221, 0.9585], ["O", 0.7222, 0.433, 0.943], ["O", 0.9812, 0.2935, 0.783], ["O", 0.1263, 0.1299, 0.9839], ["O", 0.4591, 0.9577, 0.5008], ["Hf", 0.3068, 0.4683, 0.8949], ["O", 0.7693, 0.759, 0.8058], ["O", 0.3356, 0.4119, 0.5795], ["O", 0.5458, 0.2548, 0.9434], ["O", 0.9091, 0.5697, 0.55], ["O", 0.1277, 0.122, 0.843], ["O", 0.0786, 0.9662, 0.6619], ["O", 0.8809, 0.879, 0.988], ["O", 0.3324, 0.9682, 0.6832], ["O", 0.1744, 0.8819, 0.5773], ["O", 0.7932, 0.4073, 0.6156], ["O", 0.1333, 0.7633, 0.694], ["In", 0.5693, 0.2872, 0.7456], ["O", 0.5769, 0.9483, 0.6814], ["Hf", 0.7528, 0.6798, 0.743], ["O", 0.0715, 0.1423, 0.5969], ["Hf", 0.8357, 0.9214, 0.8277], ["O", 0.9961, 0.2989, 0.9589], ["O", 0.4075, 0.2037, 0.6993], ["O", 0.8452, 0.8247, 0.7157], ["O", 0.8227, 0.0964, 0.6476], ["O", 0.6806, 0.9757, 0.862], ["Hf", 0.3625, 0.9338, 0.9075], ["Hf", 0.9567, 0.5123, 0.6117], ["Hf", 0.3381, 0.8662, 0.5386], ["O", 0.3476, 0.7219, 0.6606], ["O", 0.3212, 0.437, 0.6783], ["O", 0.7615, 0.2708, 0.5057], ["O", 0.6041, 0.3849, 0.6824], ["O", 0.4307, 0.9033, 0.7613], ["O", 0.6197, 0.6926, 0.6848], ["O", 0.5727, 0.1976, 0.6251], ["Hf", 0.434, 0.3391, 0.6372], ["O", 0.2458, 0.8061, 0.4885], ["O", 0.2017, 0.3219, 0.883], ["In", 0.0153, 0.9828, 0.5596], ["O", 0.8772, 0.5682, 0.782], ["Hf", 0.204, 0.2773, 0.5692], ["Hf", 0.7929, 0.7158, 0.5591], ["Hf", 0.9047, 0.4235, 0.9186], ["O", 0.4852, 0.1296, 0.7824], ["O", 0.1188, 0.4693, 0.7304], ["O", 0.1181, 0.6184, 0.4614], ["O", 0.4618, 0.7657, 0.945]]}, "definitions": "The barrier for holes is the channel's valence edge less the insulator's, and that for electrons is the insulator's conduction edge less the channel's. By our own rule, the glass's valence edge passes over one filled level for every 20 anions, which in oxides usually puts it 0.2 to 0.7 eV under the highest, and with nitrogen can put it further. Its conduction edge passes over up to as many empty levels that are spread over fewer than ten atoms.", "run_times": ["r²SCAN and HSE06 on the channel's crystal in our DFT code (8 atoms): 26 s on 16 vCPUs (Intel Xeon).", "melt, quench and vibrations of the glass with PET-MAD, 6 runs (106 atoms): 1,585 to 1,782 s each on 4 vCPUs (AMD EPYC, Intel Xeon).", "r²SCAN relaxation of the glass in our DFT code, 6 runs (106 atoms): 212 to 595 s each on 16 vCPUs (AMD EPYC).", "levels of the glass in our DFT code, once with HSE06 and twice with dielectric-dependent PBE0, 6 runs (106 atoms): 540 to 1,050 s each on 16 vCPUs (AMD EPYC).", "melt and quench of the insulator on the channel with PET-MAD, 10 runs (216 atoms): 1,036 to 1,395 s each on 16 vCPUs (AMD EPYC).", "r²SCAN relaxation of the stack in our DFT code, 10 runs (216 atoms): 170 to 409 s each on 16 vCPUs (AMD EPYC, Intel Xeon)."]}